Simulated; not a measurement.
{"formula": "NbPd6Zn", "space_group": "P4/mmm", "property": "optical response and colour of a metal", "method": {"name": "r²SCAN", "program": "dft", "known_error": "In our tests on 21 metals, its reflectance near 633 nm missed the measured one by 4 percentage points in the median, but by 19 to 28 in copper, TiN and AuAl₂, and in an earlier test by 38 in VN."}, "notes": ["The spectrum is that of independent particles, without local fields or spin–orbit coupling. The free electrons' damping isn't calculated, but taken as 0.1 eV. The transitions between bands are smeared by 0.1 eV, and their lifetimes, which would smooth peaks and dips, are left out.", "A reflectance is a flat surface's at normal incidence, and the colour is that of its mirror reflection in daylight. They and ε are means over polarisations. The film is free-standing and has that mean ε, and the sunlight is AM1.5G. The sphere is far smaller than the wavelength, and a value for a range is a mean over photon energy.", "The lowest plasmon is taken as the first energy at which ε₁ rises through zero with an ε₂ under 2, or under 5 if that zero is sharp."], "values": {"unscreened_plasma_energy_of_free_electrons_eV": 3.37, "least_unscreened_plasma_energy_over_polarisations_eV": 2.46, "polarisation_of_plasmon_and_onset": "across c", "lowest_plasmon_eV": null, "interband_onset_eV": null, "reflectance_percent": {"450 nm": 64, "550 nm": 64, "633 nm": 61, "650 nm": 60}, "permittivity_at_633_nm": {"ε1": 9.0, "ε2": 39}, "interband_ε2": {"0.5 eV": 18, "0.75 eV": 22, "1 eV": 39, "1.25 eV": 45, "1.5 eV": 42, "2 eV": 39, "3 eV": 20, "5 eV": 7.0}, "colour_CIELAB": {"L*": 84, "a*": -2, "b*": 0, "C*": 2}, "sunlight_absorbed_by_an_opaque_piece_percent": 39, "daylight_through_a_10_nm_film_percent": 10, "width_of_hyperbolic_range_eV": 0.0, "absorption_of_a_small_sphere_in_water_um2_per_um3": {"400 to 700 nm": 8.8, "700 to 1350 nm": 2.7}, "mean_interband_ε2_from_800_to_2500_nm": 34}, "structure": {"cell": {"a": 3.926, "c": 7.736}, "sites": [["Nb", "1a", 0, 0, 0], ["Pd", "1c", 0.5, 0.5, 0], ["Pd", "1d", 0.5, 0.5, 0.5], ["Pd", "4i", 0, 0.5, 0.2479], ["Zn", "1b", 0, 0, 0.5]], "relaxed_in": "r²SCAN", "starting_structure": "a calculated one from the Alexandria database"}, "ground_state": {"method": "r²SCAN", "program": "dft", "energy_above_hull_meV_per_atom": 0, "magnetic_order": "none"}, "notes_on_the_results": {"notes": ["The free electrons' plasma energy is 3.37 eV (3.7 across c and 2.5 along c). The plasmon is given for light polarised across c, where the crystal conducts best. That polarisation's ε₁ first rises through zero at 0.57 eV, but with an ε₂ of 20 that is too damped to count as a plasmon. That polarisation has no plasmon up to 24 eV.", "Up to 8 eV, the mean ε₂ of the transitions between bands has a local peak of 45 at 1.3 eV. For light polarised across c, the ε₂ of the transitions between bands is already over 1 at 0.3 eV, the lowest energy that is looked at, so no onset is given.", "The absorption of a small sphere of it in water has no strong, clear peak between 0.5 and 5 eV, but rises to 76 μm² per μm³ by 5 eV. The sphere's plasmon needs ε₁ near −3.5 and a small ε₂.", "From 0.31 eV to 0.56 eV, ε₁ is negative for one polarisation and positive for another, and that is the widest of several such stretches. But to count as hyperbolic it has to be larger in size than ε₂ in both, and no such range is 0.05 eV wide. Within that stretch it comes nearest at 0.45 eV, where ε is −27 + 34i across c and 23 + 29i along c."]}, "run_times": {"this_property": ["r²SCAN single point with independent-particle optics (8 atoms, 486 k-points, 72 empty bands, k·p interpolation between the k-points): 32 min on 4 vCPUs (AMD EPYC)."]}}